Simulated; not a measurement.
{"material": "amorphous HfTiO₄", "nominal_atomic_percent": {"Hf": 16.67, "O": 66.67, "Ti": 16.67}, "how_its_cells_were_made": "The learned potential PET-MAD-S 1.6 cooled 6 melts of about 102 atoms (starting temperature 3600 to 4200 K) at 78 to 270 K/ps, with its pressure corrected to DFT's, to 45% of their starting temperature, and then to 300 K in a few ps. VASP, in r²SCAN+rVV10 without spin, then relaxed each glass's atoms and volume at 0 K. Springs kept the hot anions from pairing. So fast a quench leaves more disorder than a real glass has, and the composition may really crystallise or unmix.", "cells": 6, "density": {"method": "The volume that VASP's r²SCAN+rVV10 gave after the learned potential's quench.", "known_error": "It was 4% from the measured density (root mean square) in 45 oxide glasses and dense films.", "g_per_cm3": 6.89}, "thermal_conductivity": {"method": "Calculated by the harmonic theory of Allen and Feldman, in r²SCAN+rVV10 without spin, by our plane-wave PAW DFT code. That relaxed each cell's atoms again at its volume, to 0.003 eV/Å, and found its force constants by perturbation theory, at 500 eV and Γ. They were interpolated to 4×4×4 wavevectors, with the long-ranged forces of the Born charges. A mode's diffusivity sums its couplings to the others by the heat flux, and we gave that sum's delta function a Gaussian's standard deviation of 1.2 meV, which is four spacings of the lower half of the modes. The modes have Bose–Einstein statistics, and the structure is frozen at every temperature. Anharmonicity, the long free paths of sound waves, any electrons' heat and a film's interfaces are left out.", "known_error": "It usually reads low, and it failed its check on films. For about 55 bulk oxide glasses at room temperature, it gave a median 0.8 of the measured value, and 0.65 to 1.1 for eight in ten. About a quarter of those were measured as diffusivities, which we multiplied by our own heat capacities. For 19 oxide and nitride films the median was 0.8 too, but that range was 0.5 to 1.6, and it predicted the changes between one laboratory's films no better than assuming none. In–Zn and In–Ga–Zn oxides read 0.45 to 0.75, and no oxide of Hf or Zr could be checked. Other temperatures are nearly unchecked, and the cold values can be much lower still, as Si₃N₄'s was at 100 K.", "numerical_tests": "In tests on three to fourteen oxide cells each, other k-points, a higher cutoff or HSE06 moved the value at 300 K by under 2%. Twice the atoms moved Al₂O₃'s by 2%, and SiO₂'s by −1 ± 8%. VASP's force constants, with our own sum, agreed within 3% in two cells.", "at_300_k_w_per_m_k": 0.904, "its_standard_error_over_the_cells": 0.01, "by_cell_at_300_k_w_per_m_k": {"1": 0.93, "2": 0.932, "3": 0.869, "4": 0.916, "5": 0.847, "6": 0.931}, "thermal_diffusivity_at_300_k_mm2_per_s": 0.345, "by_temperature_w_per_m_k": {"100 K": 0.39, "150 K": 0.575, "200 K": 0.72, "250 K": 0.827, "300 K": 0.904, "400 K": 1.0, "500 K": 1.06, "600 K": 1.09}}, "minimum_thermal_conductivity": {"method": "Cahill and Pohl's formula, for comparison, with the speeds of sound from Voigt's averages of VASP's r²SCAN+rVV10 elastic constants. For those a learned potential proposed how the ions follow a strain.", "known_error": "For about 75 oxides and nitrides, the value at 300 K was a median 1.0 times the measured one, and 0.7 to 1.6 for eight in ten. Such cells' Young's moduli average about a fifth under the measured ones, so the speeds are probably a tenth low.", "longitudinal_and_transverse_speeds_km_per_s": [5.32, 2.86], "at_300_k_w_per_m_k": 1.0, "at_high_temperature_w_per_m_k": 1.2}, "thermodynamics": {"method": "Our harmonic sums over the same r²SCAN+rVV10 modes of our DFT code, at constant volume.", "known_error": "They weren't checked against measurements. They leave out anharmonicity, expansion, the glass transition and the configurational entropy.", "heat_capacity_j_per_g_k": {"100 K": 0.145, "150 K": 0.228, "200 K": 0.294, "250 K": 0.344, "300 K": 0.381, "400 K": 0.428, "500 K": 0.455, "600 K": 0.472}, "vibrational_entropy_at_300_k_j_per_k_and_mole_of_atoms": 18.4, "zero_point_energy_mev_per_atom": 71.8}, "vibrations": {"method": "Our sums over the same harmonic r²SCAN+rVV10 modes and Allen–Feldman diffusivities of our DFT code, with the cells pooled. A participation ratio is 1 where all atoms share a mode's energy equally.", "known_error": "They weren't checked against measurements. In four cells of various glasses, VASP's wavenumbers agreed within about 5 cm⁻¹ (root mean square). So small a cell describes the lowest band poorly, and overstates a localised mode's participation ratio.", "columns": ["per cent of the modes", "their mean diffusivity in mm²/s", "per cent of the conductivity at 300 K", "their mean participation ratio at Γ", "per cent of the infrared intensity at Γ, by the Born charges of every cell"], "by_wavenumber_per_cm": {"0 to 50": [1.3, 0.874, 4.4, 0.14, 0.1], "50 to 100": [6.2, 0.466, 11.3, 0.19, 0.8], "100 to 150": [8.3, 0.368, 11.7, 0.25, 1.7], "150 to 200": [8.1, 0.344, 10.3, 0.36, 3.6], "200 to 250": [7.8, 0.311, 8.6, 0.4, 6.1], "250 to 300": [8.0, 0.329, 8.9, 0.42, 8.8], "300 to 350": [7.9, 0.335, 8.6, 0.41, 12.1], "350 to 400": [7.5, 0.33, 7.5, 0.42, 11.8], "400 to 450": [7.7, 0.324, 7.0, 0.41, 11.1], "450 to 500": [7.3, 0.306, 5.8, 0.37, 10.5], "500 to 550": [6.5, 0.294, 4.5, 0.33, 8.7], "550 to 600": [5.5, 0.294, 3.5, 0.32, 7.6], "600 to 650": [4.6, 0.291, 2.6, 0.3, 6.5], "650 to 700": [3.2, 0.298, 1.7, 0.31, 3.2], "700 to 750": [3.2, 0.317, 1.6, 0.29, 2.0], "750 to 800": [3.1, 0.283, 1.2, 0.25, 2.0], "800 to 850": [2.3, 0.236, 0.7, 0.17, 1.8], "850 to 900": [1.2, 0.174, 0.2, 0.09, 1.2], "900 to 950": [0.3, 0.073, 0.0, 0.04, 0.4]}}, "dielectric_response": {"method": "Perturbation theory in r²SCAN+rVV10 by our DFT code, on a shifted 2×2×2 mesh, with the ions' part from the harmonic modes at Γ. One soft mode can dominate that part in a cell, so these are medians over every cell.", "known_error": "These weren't themselves checked against measurements. In 356 oxide cells both constants were a median 2% above those of a method in VASP, whose static constant erred by about 25% against measured oxides. That one was 1.6 to 1.8 times too high for five of nine films with much La or Zr, and only 0.4 to 0.6 of the four highest measured constants, those of Nb₂O₅, SrTa₂O₆, LaLuO₃ and a bismuth borate.", "electronic_dielectric_constant": 5.02, "static_dielectric_constant": 24.2, "mean_born_charges_e": {"Hf": 5.23, "O": -2.56, "Ti": 4.99}}, "notes_on_the_results": {"remarks": ["1 of the 6 melts showed Bragg peaks at first, and ended amorphous only when cooled again, faster."]}, "run_times": ["r²SCAN+rVV10 relaxation, perturbation theory with a field and Allen–Feldman sums in our DFT code, 6 runs (102 atoms): 653 to 834 s each on 16 vCPUs (AMD EPYC)."]}